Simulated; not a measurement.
{"formula": "Ag2In", "space_group": "C2/c", "property": "plasma frequency and Fermi velocity", "method": {"name": "r²SCAN", "program": "The DFT code and BoltzTraP2 26.3.1", "known_error": "In our tests on 28 metals, its plasma frequencies missed the measured ones by 13% in the median and were mostly too high, most of all in the magnets Fe and FeSn, at 1.7 and 2.6 times the measured."}, "notes": ["BoltzTraP2 interpolated the bands from 1379 irreducible k-points. The sums over the Fermi surface are at 300 K, without spin–orbit coupling. The plasma frequency is Drude's, unscreened. All electrons are taken to have one mean free path λ, which isn't calculated. Correlations that make electrons heavier are left out."], "values": {"plasma_frequency_eV": 7.53, "rms_fermi_velocity_1e5_m_per_s": 12.1, "resistivity_times_mean_free_path_1e-16_ohm_m2": 10.9, "lowest_plasma_frequency_eV": 7.4, "highest_plasma_frequency_eV": 7.7, "resistivity_times_mean_free_path_along_best_axis_1e-16_ohm_m2": 10.5, "resistivity_times_mean_free_path_along_worst_axis_1e-16_ohm_m2": 11.6}, "structure": {"cell": {"a": 8.933, "b": 5.208, "c": 5.781, "beta": 122.53}, "sites": [["Ag", "8f", 0.1665, 0.086, 0.2553], ["In", "4e", 0, 0.5983, 0.25]], "relaxed_in": "r²SCAN", "starting_structure": "a calculated one, made by putting other elements into a structure from the Materials Project or the Crystallography Open Database and relaxing it with the learned potential PET-OMat"}, "ground_state": {"method": "r²SCAN", "program": "dft", "energy_above_hull_meV_per_atom": 12, "magnetic_order": "none"}, "notes_on_the_results": {"notes": ["The plasma frequency is 7.70 eV at 25° from a, 7.48 along b and 7.40 at 25° from the normal to the ab plane, with a root mean square of 7.53.", "The resistivity times λ is 10.5 × 10⁻¹⁶ Ω m² at 16° from a, 10.8 along b and 11.6 at 16° from the normal to the ab plane, with a harmonic mean of 10.9."]}, "run_times": {"this_property": ["r²SCAN single point with band energies (6 atoms, 400 k-points, bands at 185 k-points): 15 s on 4 vCPUs (AMD EPYC).", "r²SCAN single point with band energies, 4 runs (6 atoms, 400 k-points): from 8 s (bands at 320 k-points) to 12 s (bands at 1,379 k-points) on 16 vCPUs (AMD EPYC), summing to 38 s.", "BoltzTraP2, band interpolation and Boltzmann transport, 3 runs (6 atoms, 5 bands): from 8 s (185 irreducible k-points) to 12 s (1,379 irreducible k-points) on 4 vCPUs (AMD EPYC), summing to 28 s.", "Together these used 13 vCPU-minutes."]}}